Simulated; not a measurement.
{"formula": "Ca(OH)I·4H2O", "space_group": "P-1", "property": "spin–orbit splittings at the band edges", "method": {"name": "r²SCAN with spin–orbit coupling", "program": "dft", "known_error": "In our tests on 11 semiconductors with no atom heavier than tellurium, r²SCAN's split-off energies were typically 5% under the measured ones (in Carrier and Wei, arXiv:cond-mat/0403409), while its gaps are usually too narrow, and its spin splittings have had only one test against measurement (Sakano et al., arXiv:1205.3005)."}, "notes": ["The bands, and so the gap, were made self-consistent with spin–orbit coupling, with no atom moved.", "The crystal has an inversion, which with time reversal keeps every level twofold, so no band's spins are split.", "The remaining notes are on the crystal's structure and ground state.", "The gap in r²SCAN+rVV10 is typically 20 to 30% too narrow, by our tests.", "With spin–orbit coupling a gap in r²SCAN+rVV10 is usually too narrow, so it needn't be nearer the real one than the gap without."], "values": {"r²SCAN_gap_without_the_coupling_eV": 3.84, "r²SCAN_gap_with_the_coupling_eV": 3.74, "valence_top_at": "Γ", "conduction_bottom_at": "Γ", "valence_spin_splitting_meV": 0, "valence_spin_splitting_coefficient_α_eV_Å": 0, "conduction_spin_splitting_meV": 0, "conduction_spin_splitting_coefficient_α_eV_Å": 0}, "structure": {"cell": {"a": 5.633, "b": 7.471, "c": 8.179, "alpha": 89.8, "beta": 86.31, "gamma": 72.42}, "sites": [["Ca", "2i", 0.1721, 0.2131, 0.4881], ["O", "2i", 0.1205, 0.9308, 0.6425], ["O", "2i", 0.1612, 0.5134, 0.6396], ["O", "2i", 0.1986, 0.6843, 0.322], ["O", "2i", 0.4612, 0.338, 0.3402], ["O", "2i", 0.4564, 0.9199, 0.3508], ["H", "2i", 0.0613, 0.9486, 0.7577], ["H", "2i", 0.1077, 0.5087, 0.7548], ["H", "2i", 0.1453, 0.6983, 0.2098], ["H", "2i", 0.2869, 0.8296, 0.645], ["H", "2i", 0.3029, 0.547, 0.3315], ["H", "2i", 0.311, 0.5582, 0.6444], ["H", "2i", 0.3636, 0.8263, 0.3396], ["H", "2i", 0.4486, 0.312, 0.2252], ["H", "2i", 0.4803, 0.0683, 0.7615], ["I", "2i", 0.1664, 0.2166, 0.0086]], "relaxed_in": "r²SCAN+rVV10", "starting_structure": "a guess, made by putting other elements into another crystal's structure, and relaxing or resizing it with learned potentials"}, "ground_state": {"method": "r²SCAN+rVV10", "program": "dft", "energy_above_hull_meV_per_atom": 0, "magnetic_order": "none"}, "notes_on_the_results": {"notes": ["Without the coupling, neither edge is a threefold level that lies clear of the other bands, so no split-off energy is given."]}, "run_times": {"this_property": ["r²SCAN single point, 2 runs (32 atoms): 6 s (32 k-points) and 16 s (140 k-points) on 16 vCPUs (Intel Xeon).", "r²SCAN single point with band energies, 2 runs (32 atoms, 32 k-points): 15 s (bands at 45 k-points) and 19 s (bands at 140 k-points) on 16 vCPUs (Intel Xeon).", "r²SCAN+SOC single point with band energies (32 atoms, 32 k-points, with a search for the band edges over many further k-points): 27 s on 16 vCPUs (Intel Xeon).", "Together these used 22 vCPU-minutes."]}}